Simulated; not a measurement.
{"formula": "ZnSO4", "space_group": "Pnma", "property": "dielectric response", "method": {"name": "r²SCAN perturbation theory, at 0 K", "program": "dft", "known_error": "In our tests against measurements, in r²SCAN, electronic permittivities of main-group and closed-shell compounds were typically 4% too high (65 crystals)."}, "notes": ["The indices and the reflectance, at normal incidence, hold well below the gap and above the vibrations, and the polarisability is by Clausius and Mossotti's relation. A single permittivity is a mean over directions, and the single index and the reflectance follow from the mean electronic permittivity. The principal indices are listed lowest first, and the birefringence is their spread.", "Tensors have x along a and y in the plane of a and b, and a Born tensor is that of the atom at its site's listed position, with a row for each direction of the field. An element's sites are numbered in the structure's order.", "The listed frequencies are harmonic, at Γ and transverse, with each degenerate set given once, and a negative one is imaginary. Stability away from Γ wasn't calculated.", "The remaining notes are on the crystal's structure and ground state.", "The gap in r²SCAN is typically 20 to 30% too narrow, by our tests."], "structure": {"cell": {"a": 8.615, "b": 6.678, "c": 4.763}, "sites": [["Zn", "4a", 0, 0, 0], ["S", "4c", 0.1785, 0.25, 0.4709], ["O", "4c", 0.1261, 0.25, 0.7676], ["O", "4c", 0.353, 0.25, 0.453], ["O", "8d", 0.125, 0.0663, 0.3331]], "relaxed_in": "r²SCAN", "starting_structure": "a measured one from the Crystallography Open Database"}, "values": {"static_permittivity": null, "electronic_permittivity": 2.86, "ionic_permittivity": null, "refractive_index": 1.69, "principal_refractive_indices": [1.682, 1.696, 1.697], "birefringence": 0.015, "reflectance_below_the_gap": 0.066, "electronic_polarisability_Å3_per_formula_unit": 6.26, "static_permittivity_tensor": null, "electronic_permittivity_tensor": [[2.88, 0, 0], [0, 2.83, 0], [0, 0, 2.88]], "born_charges_e": [{"site": "Zn", "mean": 2.53, "tensor": [[2.53, -0.27, 0.15], [0.15, 2.54, 0.25], [0.03, -0.25, 2.52]]}, {"site": "S", "mean": 3.88, "tensor": [[4.06, 0, -0.27], [0, 3.56, 0], [0.22, 0, 4.02]]}, {"site": "O1", "mean": -1.66, "tensor": [[-1.25, 0, 0.75], [0, -1.25, 0], [0.67, 0, -2.47]]}, {"site": "O2", "mean": -1.72, "tensor": [[-2.88, 0, 0.12], [0, -1.35, 0], [-0.13, 0, -0.93]]}, {"site": "O3", "mean": -1.52, "tensor": [[-1.23, -0.43, -0.38], [-0.42, -1.75, -0.63], [-0.44, -0.68, -1.57]]}], "infrared_active_frequencies_cm-1": [-43, 68, 97, 122, 134, 136, 151, 175, 209, 211, 217, 229, 304, 311, 336, 457, 466, 480, 584, 586, 592, 599, 673, 980, 981, 1038, 1064, 1108, 1131, 1157], "permittivity_that_each_adds": null, "other_optical_frequencies_cm-1": [-39, 98, 108, 132, 148, 157, 159, 164, 183, 192, 202, 214, 220, 229, 261, 268, 323, 331, 433, 460, 481, 482, 492, 581, 584, 590, 601, 668, 678, 687, 975, 985, 1024, 1087, 1089, 1181, 1183, 1186, 1213], "highest_polar_longitudinal_frequency_cm-1": 1249}, "measured": ["Measured: refractive index 1.669 (zinkosite, at 589 nm).", "Measured: refractive index 1.658 (298 K)."], "ground_state": {"method": "r²SCAN", "program": "dft", "energy_above_hull_meV_per_atom": 0, "magnetic_order": "none"}, "notes_on_the_results": {"notes": ["The static permittivity is too unsure to count as a result. A vibration at Γ is imaginary, at 43i cm⁻¹, so in r²SCAN the crystal would distort, unless zero-point motion or heat holds it. The ions' response holds only at a minimum. Moving the atoms along the vibration at 43i cm⁻¹ would lower the space group to Pna2_1. From the electrons and the real vibrations alone, the static permittivity would be 14.4 along a, 7.48 along b and 9.30 along c, with a mean of 10.4.", "The lowest optical vibration's kinetic energy is 91% Zn, and the highest one's 57% O and 43% S.", "The structure's symmetry forbids piezoelectricity."]}, "run_times": {"this_property": ["r²SCAN DFPT Γ-point phonons, permittivity and Born charges with their ground state (24 atoms, 36 k-points, further k-points of its own for the field's response): 46 s on 16 vCPUs (AMD EPYC)."]}}